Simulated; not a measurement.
{"material": "amorphous SiO₂/largely crystalline HfO₂ with an oxide layer of 50% Nb and 50% Tl", "family": "dipole layers between amorphous silica and largely crystalline hafnia", "design": {"dopant": "Nb", "codopant": "Tl", "share": 50}, "added_cations_1e14_per_cm2": {"Nb": 3.63, "Tl": 3.63}, "method": "Learned potentials made this structure. NEP89 quenched the two films, and PET-MAD relaxed them, and then, with every mass set to 25 u, melted the middle of the stack at 5000 K, held it at 3200 K for 4.5 ps, cooled it to 1400 K in 9 ps and then to 100 K, and relaxed it. r²SCAN at 500 eV (PAW, Γ point, dipole correction) then relaxed it for up to 12 steps, towards 0.12 eV/Å. Atoms tagged 0 stayed where the potentials put them, and those tagged 2 moved as one body. The undoped stacks' and crystalline oxides' values were calculated beforehand in the DFT code, with the same PAW files. A threshold shift is the vacuum step of a blank, which is the same stack with a layer of HfO₂, less this stack's.", "check_against_measurements": "This method missed its check: for six elements, differences between mean shifts were 0.32 V off, where 0.25 was allowed and predicting no change gives 0.44. That supports a large change's direction, and not its size. The other quantities are unchecked. No measured shift was compared for Nb. No measured shift was compared for Tl.", "limits": "There is no silicon channel, gate metal or fixed charge, and the layer was put at the interface by hand. The potentials have no explicit long-range electrostatics. PET-MAD's energies favour large dipoles more than r²SCAN's do, so it probably exaggerates differences between layers. The slab's free faces can set its gap. The melt's height is fixed by an assumed volume for each oxide, which the added thickness mostly repeats.", "note": "This is one small glass. Its step scatters from glass to glass by 0.6 to 1.2 V, depending on the layer, so only the mean of many is a prediction. A state's shares are as the DFT code divides it among the atoms, and another division would give other shares.", "zero_of_the_shifts": "The blank only adds HfO₂ to HfO₂, which should shift nothing, yet its vacuum step lies 0.26 ± 0.05 V from that of the stack with no layer, for an unknown cause. So the zero of these shifts is unsure by about that much, and those from the blank were mostly more negative than the measured ones.", "threshold_shift_of_all_cells_V": {"mean": -0.577, "standard_error": 0.077, "cells": 125, "mean_from_the_stack_with_no_layer": -0.313}, "r2SCAN": {"vacuum_step_hafnia_less_silica_eV": -0.821, "slab_gap_eV": 3.069, "highest_filled_state_shares": {"Si": 0.04, "O": 0.74, "Hf": 0.0, "Nb": 0.0, "Tl": 0.22}, "lowest_empty_state_shares": {"Si": 0.01, "O": 0.34, "Hf": 0.05, "Nb": 0.58, "Tl": 0.02}, "threshold_shift_V": -0.575, "largest_force_left_eV_per_angstrom": 0.091, "dopants": {"Nb": {"effective_coordination_number": 4.51, "oxygen_bond_angstrom": 1.919, "share_of_its_oxygens_on_Si": 0.18, "share_of_its_oxygens_on_Hf": 0.53}, "Tl": {"effective_coordination_number": 3.68, "oxygen_bond_angstrom": 2.693, "share_of_its_oxygens_on_Si": 0.5, "share_of_its_oxygens_on_Hf": 0.36}}, "Si_O_Si_bridges": 46, "oxygens_on_one_Si": 4, "O_O_bonds": 0}, "structure_from_the_learned_potentials": {"cell_angstrom": [10.5, 10.5, 29.0], "elements": "Si O O Si O O O O O O O O O O Si O O O O Si O Si O Si O O O Si O O Si O Si Si O O O O O Si O O Si Si Si Si Si O O O O O O Si Si O O O Si Si Si Si O O O O O O Si Si O O O O Hf O O Hf Hf O O Hf O O O O O Hf Hf O O Hf Hf O O Hf O O O O O Hf O O O Hf Hf Hf O O Hf O O O Hf O O O O O O O O Hf O Hf Hf Hf Hf O O O O O O O O Hf Hf Hf Hf O O O Nb O O Tl O Tl Tl Tl O O O Nb O O O O Nb O O Nb", "tags": "10011111001101001000000010101101100110010001010000011001001111001111100122122122222111111222112121112121222112121222112211221121211122121222111111111111111111111111", "positions_angstrom": [[6.091, 5.565, 9.57], [6.033, 1.217, 6.133], [3.886, 8.082, 8.449], [8.261, 6.231, 11.194], [1.251, 1.055, 11.662], [1.776, 6.69, 12.02], [10.267, 0.291, 9.644], [7.493, 6.405, 9.757], [4.447, 2.524, 7.86], [1.002, 2.716, 5.097], [2.965, 2.748, 12.515], [6.389, 4.051, 10.071], [8.086, 0.843, 7.819], [1.447, 7.678, 9.582], [3.244, 1.565, 8.39], [6.092, 9.52, 7.666], [9.664, 7.047, 11.286], [9.304, 9.105, 7.868], [6.905, 5.936, 5.862], [1.547, 9.244, 5.7], [5.449, 5.414, 8.112], [9.769, 4.477, 8.329], [0.288, 3.91, 7.229], [2.596, 6.413, 5.823], [6.518, 0.084, 12.23], [10.462, 9.365, 5.421], [0.679, 9.058, 11.567], [6.982, 0.121, 6.836], [7.052, 6.709, 12.275], [8.501, 4.633, 11.447], [2.14, 1.703, 5.711], [0.145, 3.092, 13.965], [5.412, 6.9, 12.066], [4.805, 9.402, 8.636], [7.857, 9.764, 5.767], [8.776, 3.355, 9.044], [4.322, 6.157, 13.016], [8.753, 5.523, 7.639], [1.642, 5.239, 5.225], [2.797, 1.5, 11.533], [5.622, 3.816, 5.961], [9.032, 7.354, 5.804], [8.516, 5.862, 6.075], [7.827, 0.508, 11.383], [4.952, 2.414, 6.309], [0.12, 0.024, 11.238], [9.152, 8.893, 6.233], [4.192, 6.049, 5.804], [2.104, 0.169, 5.159], [2.278, 7.878, 5.118], [9.487, 4.816, 5.214], [2.958, 1.886, 9.941], [9.257, 0.256, 12.123], [5.515, 5.344, 6.476], [2.284, 7.912, 8.201], [5.281, 9.548, 10.141], [2.138, 6.531, 7.378], [2.01, 1.713, 7.347], [8.923, 10.352, 8.827], [2.723, 6.374, 13.364], [0.738, 7.525, 11.059], [7.901, 3.515, 10.394], [3.814, 0.082, 8.227], [1.738, 9.137, 7.304], [0.126, 5.135, 9.493], [7.883, 10.07, 10.05], [5.07, 6.369, 10.562], [3.85, 0.316, 11.918], [5.141, 9.889, 11.7], [0.465, 4.179, 5.639], [3.65, 2.209, 5.362], [5.05, 8.451, 12.42], [7.265, 10.138, 23.837], [2.017, 3.127, 23.854], [7.627, 8.367, 19.725], [2.018, 10.132, 23.842], [4.461, 6.624, 23.903], [2.361, 8.381, 19.848], [5.89, 3.128, 22.363], [9.705, 3.131, 23.9], [7.265, 3.135, 23.831], [0.645, 10.133, 22.371], [9.706, 6.635, 23.894], [2.227, 4.974, 13.991], [9.025, 5.094, 18.093], [8.678, 10.091, 19.971], [3.479, 2.97, 19.966], [4.937, 2.909, 18.388], [7.65, 5.057, 19.811], [2.017, 6.635, 23.853], [4.461, 3.122, 23.898], [0.647, 3.134, 22.38], [2.434, 4.749, 19.776], [0.91, 3.048, 20.241], [10.03, 4.882, 22.085], [4.943, 10.067, 18.663], [2.053, 8.38, 21.891], [0.893, 10.157, 20.184], [6.161, 10.058, 20.27], [1.994, 1.019, 14.459], [7.302, 8.382, 21.886], [10.396, 6.694, 18.421], [10.028, 8.384, 22.079], [1.016, 4.794, 18.383], [2.056, 4.885, 21.898], [8.56, 8.383, 23.468], [3.309, 1.375, 23.476], [7.63, 1.378, 19.735], [0.926, 6.742, 20.173], [7.303, 4.89, 21.882], [2.294, 1.372, 19.794], [4.46, 10.125, 23.901], [8.781, 6.69, 20.02], [9.706, 10.133, 23.894], [8.556, 1.382, 23.465], [7.3, 1.383, 21.879], [9.077, 1.323, 18.267], [6.165, 6.644, 20.242], [10.029, 1.386, 22.081], [4.774, 1.376, 22.079], [3.472, 10.164, 20.073], [6.597, 5.442, 18.09], [4.779, 4.879, 22.088], [3.309, 8.374, 23.476], [6.173, 3.183, 20.03], [4.882, 6.618, 18.516], [8.557, 4.882, 23.468], [10.191, 10.111, 18.469], [5.891, 10.128, 22.368], [1.095, 1.516, 18.163], [6.216, 1.165, 18.312], [9.127, 8.365, 18.139], [2.053, 1.387, 21.891], [4.777, 8.376, 22.086], [9.12, 3.282, 16.483], [7.267, 6.634, 23.847], [8.693, 3.237, 19.824], [0.648, 6.633, 22.376], [5.896, 6.629, 22.373], [3.312, 4.876, 23.481], [10.162, 3.176, 18.413], [6.227, 8.42, 18.209], [3.43, 6.578, 19.983], [4.013, 4.747, 18.355], [2.001, 0.818, 16.309], [2.507, 7.58, 14.436], [6.093, 3.312, 16.704], [6.492, 7.88, 15.402], [7.732, 2.082, 11.094], [10.022, 5.651, 14.325], [2.38, 4.744, 9.71], [8.941, 1.21, 15.027], [2.21, 2.836, 16.077], [0.995, 6.736, 16.572], [7.547, 5.593, 15.306], [1.896, 3.036, 14.202], [4.077, 6.758, 16.509], [1.214, 8.524, 18.196], [0.328, 10.471, 16.415], [3.673, 1.228, 17.985], [7.597, 4.417, 16.659], [3.029, 9.706, 16.229], [3.729, 8.381, 18.299], [2.546, 7.793, 16.369]]}, "structure_after_r2SCAN": {"cell_angstrom": [10.5, 10.5, 29.0], "elements": "Si O O Si O O O O O O O O O O Si O O O O Si O Si O Si O O O Si O O Si O Si Si O O O O O Si O O Si Si Si Si Si O O O O O O Si Si O O O Si Si Si Si O O O O O O Si Si O O O O Hf O O Hf Hf O O Hf O O O O O Hf Hf O O Hf Hf O O Hf O O O O O Hf O O O Hf Hf Hf O O Hf O O O Hf O O O O O O O O Hf O Hf Hf Hf Hf O O O O O O O O Hf Hf Hf Hf O O O Nb O O Tl O Tl Tl Tl O O O Nb O O O O Nb O O Nb", "tags": "10011111001101001000000010101101100110010001010000011001001111001111100122122122222111111222112121112121222112121222112211221121211122121222111111111111111111111111", "positions_angstrom": [[6.096, 5.572, 9.566], [6.033, 1.217, 6.133], [3.886, 8.082, 8.449], [8.263, 6.236, 11.183], [1.251, 1.066, 11.645], [1.788, 6.698, 11.977], [10.262, 0.301, 9.639], [7.5, 6.403, 9.745], [4.447, 2.524, 7.86], [1.002, 2.716, 5.097], [2.975, 2.766, 12.488], [6.394, 4.058, 10.067], [8.086, 0.843, 7.819], [1.436, 7.696, 9.569], [3.244, 1.565, 8.39], [6.092, 9.52, 7.666], [9.661, 7.059, 11.271], [9.304, 9.105, 7.868], [6.905, 5.936, 5.862], [1.547, 9.244, 5.7], [5.449, 5.414, 8.112], [9.769, 4.477, 8.329], [0.288, 3.91, 7.229], [2.596, 6.413, 5.823], [6.516, 0.092, 12.221], [10.462, 9.365, 5.421], [0.674, 9.068, 11.556], [6.982, 0.121, 6.836], [7.049, 6.714, 12.252], [8.508, 4.638, 11.433], [2.14, 1.703, 5.711], [0.152, 3.134, 13.919], [5.414, 6.909, 12.048], [4.805, 9.402, 8.636], [7.857, 9.764, 5.767], [8.781, 3.355, 9.041], [4.321, 6.165, 12.992], [8.753, 5.523, 7.639], [1.642, 5.239, 5.225], [2.797, 1.505, 11.528], [5.622, 3.816, 5.961], [9.032, 7.354, 5.804], [8.516, 5.862, 6.075], [7.827, 0.511, 11.374], [4.952, 2.414, 6.309], [0.12, 0.035, 11.23], [9.152, 8.893, 6.233], [4.192, 6.049, 5.804], [2.104, 0.169, 5.159], [2.278, 7.878, 5.118], [9.487, 4.816, 5.214], [2.961, 1.89, 9.936], [9.256, 0.264, 12.113], [5.515, 5.344, 6.476], [2.284, 7.912, 8.201], [5.289, 9.556, 10.136], [2.138, 6.531, 7.378], [2.01, 1.713, 7.347], [8.922, 10.353, 8.825], [2.724, 6.391, 13.328], [0.734, 7.539, 11.043], [7.905, 3.519, 10.39], [3.814, 0.082, 8.227], [1.738, 9.137, 7.304], [0.123, 5.143, 9.49], [7.885, 10.068, 10.047], [5.071, 6.383, 10.542], [3.842, 0.313, 11.906], [5.14, 9.896, 11.691], [0.465, 4.179, 5.639], [3.65, 2.209, 5.362], [5.049, 8.456, 12.404], [7.223, 10.126, 23.741], [1.976, 3.115, 23.759], [7.58, 8.355, 19.628], [1.976, 10.12, 23.746], [4.419, 6.612, 23.808], [2.309, 8.376, 19.755], [5.848, 3.115, 22.267], [9.663, 3.119, 23.805], [7.223, 3.122, 23.735], [0.603, 10.12, 22.275], [9.665, 6.622, 23.798], [2.226, 4.999, 13.962], [8.977, 5.083, 18.002], [8.637, 10.08, 19.876], [3.445, 2.946, 19.872], [4.894, 2.885, 18.292], [7.6, 5.047, 19.716], [1.975, 6.622, 23.757], [4.419, 3.11, 23.802], [0.605, 3.121, 22.284], [2.395, 4.727, 19.685], [0.876, 3.033, 20.146], [9.988, 4.87, 21.989], [4.896, 10.052, 18.57], [2.012, 8.368, 21.795], [0.851, 10.146, 20.087], [6.121, 10.038, 20.17], [1.962, 1.036, 14.382], [7.26, 8.369, 21.79], [10.342, 6.674, 18.338], [9.986, 8.371, 21.983], [0.973, 4.784, 18.299], [2.015, 4.872, 21.802], [8.518, 8.37, 23.372], [3.267, 1.362, 23.38], [7.59, 1.37, 19.642], [0.878, 6.745, 20.08], [7.261, 4.878, 21.786], [2.249, 1.357, 19.703], [4.418, 10.112, 23.805], [8.734, 6.676, 19.931], [9.664, 10.12, 23.798], [8.514, 1.37, 23.369], [7.258, 1.371, 21.783], [9.029, 1.314, 18.177], [6.117, 6.63, 20.145], [9.987, 1.373, 21.985], [4.732, 1.363, 21.984], [3.435, 10.152, 19.983], [6.555, 5.448, 17.985], [4.737, 4.866, 21.992], [3.267, 8.362, 23.381], [6.134, 3.176, 19.929], [4.826, 6.596, 18.43], [8.515, 4.87, 23.372], [10.139, 10.097, 18.38], [5.849, 10.116, 22.272], [1.052, 1.507, 18.073], [6.174, 1.15, 18.229], [9.08, 8.35, 18.053], [2.011, 1.375, 21.795], [4.735, 8.364, 21.99], [9.09, 3.284, 16.396], [7.225, 6.621, 23.751], [8.653, 3.232, 19.732], [0.606, 6.621, 22.28], [5.854, 6.616, 22.278], [3.27, 4.863, 23.385], [10.115, 3.166, 18.317], [6.182, 8.408, 18.108], [3.378, 6.564, 19.89], [3.97, 4.727, 18.269], [1.953, 0.813, 16.224], [2.486, 7.612, 14.367], [6.046, 3.301, 16.616], [6.4, 7.84, 15.364], [7.731, 2.084, 11.082], [10.032, 5.682, 14.289], [2.38, 4.735, 9.757], [8.914, 1.254, 14.946], [2.2, 2.829, 16.034], [0.945, 6.725, 16.488], [7.502, 5.558, 15.196], [1.898, 3.066, 14.167], [4.02, 6.733, 16.426], [1.168, 8.525, 18.098], [0.275, 10.474, 16.322], [3.629, 1.205, 17.886], [7.548, 4.41, 16.565], [2.974, 9.69, 16.155], [3.681, 8.364, 18.214], [2.497, 7.792, 16.307]]}, "run_times": ["melt and quench of 2 cells with the learned potential PET-MAD, 64 runs (164 atoms): 2,164 to 11,485 s each on 4 vCPUs (AMD EPYC, Intel Xeon).", "r²SCAN relaxation, 126 runs (164 atoms): 118 to 1,470 s each on 16 vCPUs (AMD EPYC, Intel Xeon).", "HSE06 single point, 4 runs (164 atoms): 446 to 1,003 s each on 16 vCPUs (AMD EPYC, Intel Xeon)."]}